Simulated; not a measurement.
{"formula": "Ba2NiPt4Sb3", "space_group": "P-4m2", "property": "magnetic moments under pressure", "method": {"name": "r²SCAN, from cells of slightly less and more volume with the shape and atoms relaxed, at 0 K", "program": "dft", "known_error": "In our tests of r²SCAN on three strongly magnetic metals, the net moment's fall with pressure was within 12% of the measured one in two of them, but three times too small in YFe₂, and in 29 crystals whose d ln m/d ln V was 1 or more, another meta-GGA found no magnetic order in half, and typically differed by a factor of two in the rest."}, "notes": ["The values leave out spin–orbit coupling.", "The remaining notes are on the crystal's structure and ground state.", "r²SCAN can give a metal moments that are too large, or that the real one lacks, and can choose the wrong order."], "caution": "Some of these results are doubtful; see the notes after them.", "values": {"log_moment_slope_with_log_volume": 0.94, "hydrostatic_bulk_modulus_GPa": 95.6}, "structure": {"cell": {"a": 4.7, "c": 10.459}, "sites": [["Ba", "2g", 0, 0.5, 0.2445], ["Ni", "1a", 0, 0, 0], ["Pt", "1c", 0.5, 0.5, 0.5], ["Pt", "1d", 0, 0, 0.5], ["Pt", "2g", 0, 0.5, 0.8863], ["Sb", "1b", 0.5, 0.5, 0], ["Sb", "2g", 0, 0.5, 0.6274]], "relaxed_in": "r²SCAN", "starting_structure": "a calculated one from the Alexandria database"}, "ground_state": {"method": "r²SCAN", "program": "dft", "energy_above_hull_meV_per_atom": 60, "magnetic_order": "antiferromagnetic"}, "notes_on_the_results": {"notes": ["With 2% less and more volume (steps of 0.02 in ln V), and the shape and atoms relaxed, in the same magnetic order, the pressure changes by +2.01 and −1.81 GPa, which is a bulk modulus of 95.6 GPa. Each 1% of volume changes a by 0.36% and c by 0.28%.", "The integral of the spin density's size, which is 0.14 μB per atom, changes by −2.00% when squeezed and by +1.76% when stretched, so d ln m/d ln V is 0.94.", "A small strain leads to a lower energy, so the structure may be unstable, and these results are for it with its symmetry kept.", "The remaining notes are on the crystal's structure and ground state.", "In its magnetic order, a distortion shifts atoms by up to 0.04 Å, which is averaged out in the structure that is given."]}, "run_times": {"this_property": ["r²SCAN relaxation in a fixed cell, 8 runs (20 atoms, 216 k-points, spin-polarised): from 2.9 min to 7.5 min (both of those: 4 steps) on 16 vCPUs, summing to 43 min."]}}